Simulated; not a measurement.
{"formula": "Sr3Pd3Ga8", "space_group": "C2/m", "property": "optical response and colour of a metal", "method": {"name": "r²SCAN", "program": "dft", "known_error": "In our tests on 21 metals, its reflectance near 633 nm missed the measured one by 4 percentage points in the median, but by 19 to 28 in copper, TiN and AuAl₂, and in an earlier test by 38 in VN."}, "notes": ["The spectrum is that of independent particles, without local fields or spin–orbit coupling. The free electrons' damping isn't calculated, but taken as 0.1 eV. The transitions between bands are smeared by 0.1 eV, and their lifetimes, which would smooth peaks and dips, are left out.", "A reflectance is a flat surface's at normal incidence, and the colour is that of its mirror reflection in daylight. They and ε are means over polarisations. The film is free-standing and has that mean ε, and the sunlight is AM1.5G. The sphere is far smaller than the wavelength, and a value for a range is a mean over photon energy.", "The lowest plasmon is taken as the first energy at which ε₁ rises through zero with an ε₂ under 2, or under 5 if that zero is sharp. The strongest peak of energy loss can lie far higher. Over 8 eV ε₁ often grazes zero, so the plasmon can be many eV wide, and another zero could have counted. Its energy hasn't been tested against measurement."], "structure": {"cell": {"a": 16.056, "b": 4.476, "c": 9.231, "beta": 123.2}, "sites": [["Sr", "2a", 0, 0, 0], ["Sr", "4i", 0.2923, 0, 0.3045], ["Pd", "2c", 0, 0, 0.5], ["Pd", "4i", 0.3373, 0, 0.9972], ["Ga", "4i", 0.1357, 0, 0.421], ["Ga", "4i", 0.1413, 0, 0.8483], ["Ga", "4i", 0.3454, 0, 0.7182], ["Ga", "4i", 0.4946, 0, 0.3157]], "relaxed_in": "r²SCAN", "starting_structure": "a calculated one from the Alexandria database"}, "values": {"unscreened_plasma_energy_of_free_electrons_eV": 3.33, "least_unscreened_plasma_energy_over_polarisations_eV": 2.35, "polarisation_of_plasmon_and_onset": "in the direction in which the crystal conducts best", "lowest_plasmon_eV": 12.88, "interband_onset_eV": null, "reflectance_percent": {"450 nm": 57, "550 nm": 63, "633 nm": 64, "650 nm": 64}, "permittivity_at_633_nm": {"ε1": -8.6, "ε2": 24}, "interband_ε2": {"0.5 eV": 77, "0.75 eV": 57, "1 eV": 46, "1.25 eV": 39, "1.5 eV": 28, "2 eV": 23, "3 eV": 11, "5 eV": 6.1}, "plasmonic_quality_−ε1/ε2_at_633_nm": 0.35, "colour_CIELAB": {"L*": 83, "a*": -1, "b*": 5, "C*": 5}, "sunlight_absorbed_by_an_opaque_piece_percent": 36, "daylight_through_a_10_nm_film_percent": 22, "width_of_hyperbolic_range_eV": 0.0, "absorption_of_a_small_sphere_in_water_um2_per_um3": {"400 to 700 nm": 18, "700 to 1350 nm": 4.2}, "mean_interband_ε2_from_800_to_2500_nm": 48}, "ground_state": {"method": "r²SCAN", "program": "dft", "energy_above_hull_meV_per_atom": 92, "magnetic_order": "none"}, "notes_on_the_results": {"notes": ["The free electrons' plasma energy is 3.33 eV (4.3 along b, 3.0 at 57° from c and 2.4 at 24° from a). The plasmon is given for light polarised in the direction in which the crystal conducts best. With the transitions between bands, the lowest plasmon lies at 12.88 eV, where that polarisation's ε₁ rises through zero and ε₂, with the free electrons' part, is 0.66.", "For light polarised in the direction in which the crystal conducts best, the ε₂ of the transitions between bands is already over 1 at 0.3 eV, the lowest energy that is looked at, so no onset is given. A clear window, in which it stays under 1 just above the plasmon, is looked for only where the plasmon lies under 5 eV.", "At 633 nm, depending on the polarisation, the reflectance runs from 61 to 67%, a contrast of 6 points.", "The absorption of a small sphere of it in water has no strong, clear peak between 0.5 and 5 eV, but rises to 87 μm² per μm³ by 5 eV. The sphere's plasmon needs ε₁ near −3.5 and a small ε₂.", "From 0.3 eV, the lowest energy that is looked at, to 1.71 eV, ε₁ is negative for one polarisation and positive for another. But to count as hyperbolic it has to be larger in size than ε₂ in both, and no such range is 0.05 eV wide. Within that stretch it comes nearest at 0.96 eV, where ε is −18 + 48i along b and 14 + 47i along a."]}, "run_times": {"this_property": ["r²SCAN single point with independent-particle optics (14 atoms, 240 k-points, 206 bands, k·p interpolation between the k-points): 2.1 min on 16 vCPUs (Intel Xeon)."]}}